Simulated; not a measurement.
{"formula": "Pb2O3", "space_group": "P2_1/c", "property": "the gap in a hybrid that is tuned to an exact condition in this crystal", "method": {"name": "an optimally tuned hybrid, starting from the crystal as relaxed in r²SCAN", "program": "Our DFT code; Quantum ESPRESSO 7.5 and the patched development version 8.0dev_s227 for the tuning; Wannier90 4.0.3", "run_in": "an optimally tuned hybrid with spin–orbit coupling", "in_general": "It is a PBE-based variant of Wing et al.'s hybrid (arXiv:2012.03278). Exact exchange has a share 1/ε∞ at long range. At short range it is tuned until removing an electron from a valence Wannier function costs its level's depth. Elements beyond Ni bring spin–orbit coupling. On 16 simple solids' measured cells, ours missed measured gaps by 0.13 eV on average, 0.4 at worst, allowing for omitted zero-point motion. Quantum ESPRESSO gives the energies, Wannier90 the function, pydefect the images' term and our DFT code the bands. Our own scripts find the share and the function's level and spread, and take spin–orbit coupling and off-mesh edges from a simpler hybrid.", "caveats": ["With r²SCAN's permittivity in place of a hybrid's, this version's gaps lay 0.1 eV under the published method's on average in 16 solids, and 0.3 eV under at most."]}, "notes": ["The crystal as relaxed in r²SCAN was calculated, with no atom moved, in a hybrid based on PBE whose share of exact exchange changes smoothly with the distance between electrons, from one value to another, and is half-way at 1.3 Å. That distance, set by a range parameter of 0.2 per bohr, is held fixed. Quantum ESPRESSO and Wannier90 tuned the share, and our DFT code gave the bands.", "None of the solids behind this hybrid's stated error has an element beyond Ba, so its error here may be larger."], "caution": "Some of these results are doubtful; see the notes after them.", "values": {"band_gap_by_the_optimally_tuned_hybrid_in_eV": 2.08, "excess_of_the_least_direct_gap_over_the_band_gap_by_the_optimally_tuned_hybrid_in_eV": 0.15, "tuned_share_of_exact_exchange_at_short_range_in_%": 16.5, "spread_of_the_Wannier_function_that_it's_tuned_on_in_Å²": 1.25}, "structure": {"cell": {"a": 7.601, "b": 5.673, "c": 7.879, "beta": 113.02}, "sites": [["Pb", "4e", 0.0871, 0.2457, 0.1165], ["Pb", "4e", 0.3876, 0.7423, 0.8499], ["O", "4e", 0.0629, 0.0697, 0.3584], ["O", "4e", 0.1907, 0.5899, 0.551], ["O", "4e", 0.3677, 0.1272, 0.7621]], "relaxed_in": "r²SCAN", "starting_structure": "a calculated one from the Materials Project"}, "notes_on_the_results": {"notes": ["At long range the share is 15.3%, the inverse of the electronic permittivity, which by perturbation theory in r²SCAN is 6.52, the mean of the principal values 6.38, 6.46 and 6.72.", "The share at short range was tuned on a Wannier function of the topmost isolated valence bands (10 per formula unit). Of the functions nearest to O, which make up 67% of the levels near the valence top, it had the highest mean level in a first trial. Its centre is at O, and its spread is 1.25 Å². The functions nearest to Pb make up 33%, and tuning on one of them could move the gap by a few tenths of an eV or more.", "In exact theory, taking an electron out of the highest filled level costs just that level's depth. A solid's bands are too spread out to show whether a hybrid obeys this, so it is asked of the function. In a cell of 40 atoms, with 0.37 eV added for the hole's periodic images, taking the electron out cost 0.11 eV more than the depth at a share of 14%, and 0.42 eV less than the depth at a share of 26%. A straight line through those gives the tuned share, 16.5%. An error of a tenth in the images' term would move that by 0.8 points.", "Band gap in the tuned hybrid, with spin–orbit coupling: 2.08 eV, indirect, from a point near k = (0, 0.21, 0) to the zone-boundary point k = (0.5, 0, 0). The least direct gap is 2.23 eV, at the zone-boundary point k = (0.5, 0, 0). Without the coupling the band gap is 2.10 eV. The change that the coupling makes was found on a coarser k-mesh. Here k is in the reciprocal axes of the conventional cell."]}, "run_times": {"this_calculation": ["Our DFT code, r²SCAN DFPT permittivity and Born charges with their ground state (20 atoms, 60 k-points, further k-points of its own for the field's response): 32 s on 16 vCPUs (AMD EPYC).", "pydefect, image-charge correction: 2 s on 4 vCPUs (Intel Xeon).", "Our DFT code, PBE-based global hybrid single point with band energies, 2 runs (20 atoms): 63 s (18 k-points, bands at 7 k-points) and 14 min (75 k-points, bands at 8 k-points) on 16 vCPUs.", "Our DFT code, range-separated hybrid single point, 2 runs (20 atoms): 26 s (18 k-points) and 3.2 min (75 k-points) on 16 vCPUs (AMD EPYC).", "Our DFT code, r²SCAN+SOC single point with band energies (20 atoms, 24 k-points, with a search for the band edges over many further k-points): 42 s on 16 vCPUs (Intel Xeon).", "Our DFT code, PBE-based global hybrid+SOC single point with band energies (20 atoms, 18 k-points, bands at 3 k-points): 3.0 min on 32 vCPUs (AMD EPYC)."]}}